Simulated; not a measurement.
{"series": "The hops that limit the travel of guests with a vacancy of N in β-Si3N4, at the charge +2", "what_changes": "the guest", "about": "These values are gathered from the members' own records, and the series may have further members that aren't given here. A pair of members is compared in the methods that have both. The methods disagree on it if two put it in opposite orders, each by more than any stated margin, and it's otherwise too close to tell if one is within that margin. Signs are counted likewise. A percentage is null where the mean size is within the margin. Agreement between methods doesn't show that they're right.", "quantities": [{"quantity": "the migration volume, in Å³", "methods_and_checks": ["Plane-wave PAW DFT, from supercells' stresses, with each method on its own lattice. This kind missed its check against measurements. The main methods missed five measured migration volumes, all small, by 93% of their mean size on average. Only one was in a host with a gap, germanium, where r²SCAN has the right sign but over twice the size. No saddle's anisotropy was checked. A migration volume can depend on the supercell's size, mostly in oxides and Ge. In r²SCAN a larger supercell changed 13 of 77 migration volumes by over 10% and 0.5 Å³, with a median of 19% among those. Ten of them were among the 32 in oxides, and two among the five in Ge."], "members": [{"member": "O on a site of N paired with a vacancy of N", "note": "The atom that moves most is N. In the search this pair lay above its separated parts at every Fermi level, so it isn't bound, and would last only while they can't move.", "r²SCAN": 2.9, "HSE06": 2.6, "DD-r²SCAN": 2.3}, {"member": "S on a site of N paired with a vacancy of N", "note": "The atom that moves most is S.", "r²SCAN": 2.5, "HSE06": 2.2, "PBEsol": 2.8}], "agreement": {"margin": 0.7, "all methods": {"on_each_member's_sign": {"agree": 2, "disagree": 0}, "on_each_pair's_order": {"agree": 0, "disagree": 0, "too_close_to_tell": 1}}, "HSE06 against r²SCAN": {"on_each_member's_sign": {"agree": 2, "disagree": 0}, "on_each_pair's_order": {"agree": 0, "disagree": 0, "too_close_to_tell": 1}, "mean_difference": -0.3, "mean_absolute_difference_as_percent_of_the_mean_size": 11.1, "mean_absolute_difference_in_changes_between_members_as_percent_of_their_mean_size": null}}}]}